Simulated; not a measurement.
{"step": "CFO* → CF* + O*", "face": "Ru(0001)", "about": "Part of a network of reactions for the thermal atomic layer deposition of Ru on itself. The slab was cut from the crystal at rev-vdW-DF2's lattice (a = 2.711, c = 4.276 Å), and is 6.4 Å thick, with its lowest 50% of atoms held. In rev-vdW-DF2's tests of this slab with Cl, CO and an adatom, a finer k-mesh than the energies' moved an energy of adsorption by up to 0.01 eV (0.5%), a wider cell (where the site was the same) by 0.01 eV (0.6%), and more held layers by 0.07 eV (3.3%), where the percentages are of those energies' mean size.", "method": "Plane-wave PAW DFT in our DFT code. rev-vdW-DF2 made the structures and vibrations, from starts that learned potentials proposed, and r²SCAN+rVV10, optB88-vdW and RPBE are single points on those structures. optB88-vdW is close kin to rev-vdW-DF2, so their agreement shows little, and RPBE has no dispersion, so it binds large fragments too weakly. A star marks what is adsorbed. Each fragment is alone in its cell on a clean face, where a film that grows is crowded and rough. Energies are electronic, with no zero-point energy unless they say so. The slab is Ru64, with its lowest 32 atoms held, in a cell of 1.02 nm² by 22.5 Å, with a dipole correction. Its k-mesh is 2×2 shifted for structures and 3×3 shifted for energies, which are extrapolated from a Gaussian smearing of 0.2 eV. Each energy had a search for lower electronic states. rev-vdW-DF2's also tested for a magnet, and the other methods have spin only where it found one. Wavenumbers are with the slab held still, so by the reduced mass the stretch of a bond to one of its atoms is too low, by up to about half where that atom is much the lighter. Reactants and products are each at their lowest found, and apart, from runs that aren't among those timed here. Atoms count as bonded within 1.22 times the sum of their covalent radii plus 0.1 Å, and hollows of different stacking aren't told apart.", "search": "The learned potential PET-MAD began 18 scans and 40 guesses with the bonds half made, and refined the lowest, which it also tried at 24 other places. Another learned potential climbed from 32 copies of the lowest tops. DFT tried 4 of the lowest paths, and a lower one may exist. Moves between sites and conformers are taken to be faster than the step. One calculator jumped between all these structures, which is the likely cause of any warning on its trajectory's energy.", "known_errors": ["Against 15 barriers of small molecules on Ru, Rh, Ir and NiAl, derived from measurements (three are those of functionals that match molecular beams, one of them RPBE), the mean absolute error was 0.41 eV (46% of the mean size) in rev-vdW-DF2, 0.50 (55%) in r²SCAN+rVV10, 0.35 (39%) in optB88-vdW and 0.16 (18%) in RPBE. On average rev-vdW-DF2 put the 7 from the gas 0.56 eV (77%) too low, the 5 splittings on the surface 0.29 eV (31%) too low and the 3 recombinations 0.28 eV (22%) too high. In rev-vdW-DF2, 29 differences between them of over 0.2 eV (0.87 on average) were 58% off, and 86% had the right sign. So rev-vdW-DF2 missed our pass mark (0.2 eV and 25%, with differences under 50% off and 85% right in sign). RPBE met it. Trends between faces are barely tested. No measured case had a halogen, a precursor or a large ligand, or was on Mo or a silicide.", "A random 162 steps were searched again on PET-MAD alone, about three times as hard and from another seed. In rev-vdW-DF2 its top was over 0.1 eV lower (about 14% of a typical barrier) in 24, and that much higher in 11. Only 10 of the lower ones were converged saddles that lead to the products, and those were at most 0.5 eV lower.", "As a test of the program alone, VASP made r²SCAN+rVV10 single points on the same structures for 1099 steps of smaller fragments without spin. Its barriers differed from our DFT code's by a mean 0.004 eV (0.6% of their mean size), and by at most 0.03."], "outcome": "The top is a saddle that was converged on DFT's forces, with a negative curvature along its mode. DFT relaxations from its two sides gave the structures before and after it. Those could stop at 0.05 eV/Å, so either may be a shelf and no true minimum.", "top_above_the_reactants_eV": {"rev-vdW-DF2": 1.15, "r²SCAN+rVV10": 1.23, "optB88-vdW": 1.19, "RPBE": 1.3, "range": "0.15 eV, 12% of their mean size (0.08 eV without RPBE)"}, "reaction_energy_eV": {"rev-vdW-DF2": -0.97, "r²SCAN+rVV10": -1.05, "optB88-vdW": -0.92, "RPBE": -0.73, "range": "0.32 eV, 35% of their mean size (0.13 eV without RPBE)", "signs": "agree"}, "rates": {"about": "By transition-state theory, at kT/h over the highest in free energy of the top and the two sides, with no tunnelling, diffusion or count of equivalent paths. Where two fragments meet, a constant is per site, and is to be multiplied by both coverages. The adsorbate's atoms vibrate harmonically on a rigid slab, with imaginary modes and those under 50 cm⁻¹ raised to that, which understates the entropy of what is loosely bound.", "°C": [200, 300, 400], "forward": {"rev-vdW-DF2_zero_point_change_to_the_top_eV": -0.07, "rev-vdW-DF2_prefactor_over_the_top_at_300_°C_per_s": "2.6e+12", "log10_rate_constant_per_s": {"rev-vdW-DF2": [0.9, 2.9, 4.4], "r²SCAN+rVV10": [0.0, 2.2, 3.8], "optB88-vdW": [0.5, 2.6, 4.1], "RPBE": [-0.8, 1.6, 3.2], "range": [1.7, 1.3, 1.2], "range_without_RPBE": [0.9, 0.7, 0.6]}}, "backward": {"rev-vdW-DF2_zero_point_change_to_the_top_eV": -0.03, "rev-vdW-DF2_prefactor_over_the_top_at_300_°C_per_s": "1.4e+13", "log10_rate_constant_per_s": {"rev-vdW-DF2": [-9.1, -5.2, -2.4], "r²SCAN+rVV10": [-10.9, -6.6, -3.7], "optB88-vdW": [-9.1, -5.1, -2.4], "RPBE": [-8.3, -4.5, -1.8], "range": [2.6, 2.1, 1.9], "range_without_RPBE": [1.8, 1.5, 1.3]}}}, "in_rev-vdW-DF2": {"apart": {"CFO*": "O to 1 Ru; C to 1 Ru", "CF*": "C to 3 Ru", "O*": "O to 3 Ru"}, "along_the_path": {"before": {"eV_against_the_top_on_the_structures_mesh": -1.18, "parting_O1–C2_Å": 1.25, "bonded": "O to 1 Ru; C to 1 Ru"}, "top": {"eV_against_the_top_on_the_structures_mesh": 0.0, "parting_O1–C2_Å": 1.83, "bonded": "O to 2 Ru; C to 2 Ru"}, "after": {"eV_against_the_top_on_the_structures_mesh": -1.34, "parting_O1–C2_Å": 2.9, "bonded": "O to 3 Ru; C to 3 Ru"}}, "at_the_top": {"bonds_to_the_slab_Å": {"O1–Ru(s)": [2.01, 2.12], "C2–Ru(s)": [1.97, 2.02]}, "own_bonds_Å": {"C2–F3": 1.31}, "bader_charge_e": -0.96, "bader_charges_e": {"O1": -0.79, "C2": 0.47, "F3": -0.63}, "work_function_eV": {"clean": 5.3, "with_it": 5.43}, "d_band_centre_of_the_bonded_atoms_when_clean_eV": -1.46, "largest_move_of_a_slab_atom_Å": 0.16, "wavenumbers_cm-1": "543i 92 165 273 303 395 460 528 1178", "structure_Å": "O1 0.00 0.00 1.54; C2 1.83 -0.16 1.55; F3 2.08 0.02 2.82; Ru(s) 1.13 1.11 0.13; Ru(s) -0.31 -1.31 0.04; Ru(s) 2.47 -1.32 0.10"}}, "run_times": ["a search for a fragment's poses with the learned potential PET-MAD (67 atoms): 444 s on 16 vCPUs (AMD EPYC).", "a search for a step's saddles with the learned potential PET-MAD (67 atoms): 719 s on 16 vCPUs (AMD EPYC).", "rev-vdW-DF2 search for a saddle and its ends in our DFT code, with the learned potential PET-MAD choosing the steps, 2 runs (67 atoms): 473 to 909 s each on 16 vCPUs (AMD EPYC).", "rev-vdW-DF2 relaxation of a slab in our DFT code (64 atoms): 29 s on 16 vCPUs (AMD EPYC).", "rev-vdW-DF2 single point on a slab in our DFT code, with a search for lower electronic states, 3 runs (64 to 67 atoms): 16 to 338 s each on 16 vCPUs (AMD EPYC).", "r²SCAN+rVV10 single point on a slab in our DFT code, with a search for lower electronic states, 2 runs (64 to 67 atoms): 130 to 162 s each on 16 vCPUs (AMD EPYC).", "optB88-vdW single point on a slab in our DFT code, with a search for lower electronic states, 2 runs (64 to 67 atoms): 32 to 79 s each on 16 vCPUs (AMD EPYC).", "RPBE single point on a slab in our DFT code, with a search for lower electronic states, 2 runs (64 to 67 atoms): 24 to 43 s each on 16 vCPUs (AMD EPYC).", "searches for saddles and their ends with a learned potential, and not DFT (67 atoms): 9 s on one shared H100.", "rev-vdW-DF2 force constants of an adsorbate by finite differences in our DFT code (67 atoms): 257 s on 16 vCPUs (AMD EPYC)."]}